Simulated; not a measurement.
{"formula": "NaPtNpO6", "space_group": "P-31c", "property": "refractive index and optical absorption", "method": {"name": "r²SCAN by independent particles, moved to HSE06's gap, without excitons, local fields, phonons or spin–orbit coupling", "program": "dft", "known_error": "In our tests on 54 crystals with direct gaps over 1.2 eV, it missed the refractive index measured below the gap by 3% on average, while Abbe numbers were about a quarter too high, and absorption near the edge was often only half the measured."}, "notes": ["The onsets share the error of HSE06's gap. In our three tests on gaps that end in an empty f level, HSE06 without spin–orbit coupling lay 0 to 1.1 eV above the measured optical gap.", "The remaining notes are on the crystal's structure and ground state.", "The ground state's two gaps alone don't show whether spin–orbit coupling has inverted the bands.", "Where empty 5f levels set the gap, that in r²SCAN can be far narrower than a hybrid functional's, and we haven't tested it against measurement."], "caution": "Some of these results are doubtful; see the notes after them.", "structure": {"cell": {"a": 5.276, "c": 10.217}, "sites": [["Na", "2b", 0, 0, 0], ["Pt", "2c", "1/3", "2/3", 0.25], ["Np", "2d", "2/3", "1/3", 0.25], ["O", "12i", 0.0026, 0.3558, 0.1441]], "relaxed_in": "r²SCAN", "starting_structure": "a calculated one from the Alexandria database"}, "values": {"refractive_index_at_long_wavelengths": 2.31, "electronic_permittivity": 5.32, "refractive_index_at_589_nm": 2.49, "refractive_index_at_589_nm_by_polarisation": {"across c": 2.65, "along c": 2.12}, "birefringence_at_long_wavelengths": 0.406, "birefringence_at_589_nm": 0.526, "abbe_number": null, "onset_of_direct_absorption_at_1_per_μm_eV": 2.43, "onset_above_band_gap_eV": 0.29, "onset_of_direct_absorption_at_10_per_μm_eV": 3.05, "direct_absorption_at_589_nm_per_μm": 0, "efficiency_of_an_ideal_solar_cell_0.5_μm_thick_by_direct_absorption_percent": 12.7}, "ground_state": {"method": "r²SCAN", "program": "dft", "energy_above_hull_meV_per_atom": 124, "magnetic_order": "none"}, "notes_on_the_results": {"notes": ["Every transition is moved up by 1.67 eV, which makes the least direct gap 2.13 eV, as in HSE06. That is also its band gap.", "The transition across r²SCAN's least direct gap, at Γ, is forbidden or nearly so: its Kane energy 2|p|²/m is under 0.01 eV. The first transition at that point whose mean Kane energy is 1 eV or more lies 2.96 eV higher.", "Some polarisation reaches 1 per μm at 2.17 eV, and at 2.48 eV all of them do, a spread of 0.31 eV. By axis, it is first reached at 2.17 eV across c and 2.48 eV along c. In between, the strongest absorption falls back to 0.99 per μm, at 2.30 eV.", "Up to 9 eV, the mean ε₂, smoothed by 0.1 eV, has 6 peaks, of which the lowest in energy and the most prominent are 2.9 at 3.2 eV, 3.8 at 3.8 eV, 7.7 at 5.3 eV and 7.9 at 7.9 eV.", "The mean index rises by 0.1173 from 656 to 486 nm, for an Abbe number of 12.7, which doesn't count, since the crystal absorbs at or near those wavelengths.", "Sunlight (AM1.5G) offers 11.9 mA/cm² above the band gap of 2.13 eV, of which a film 500 nm thick on a mirror, with no reflection at its front, absorbs 7.6. With only the radiative loss of a perfect absorber with that gap, a film's efficiency would be 12.7%. That is as uncertain as the absorption near the edge.", "The shift exceeds the gap that it corrects, so the strength of the absorption near the edge is uncertain. With an empty 5f shell, the real absorption can begin far under HSE06's gap. UO₃'s begins about 1 eV under it (Wei et al., Chem. Sci. 16, 6744, 2025), and uranyl salts absorb from 2.5 eV (Skrodzki et al., Sci. Rep. 8, 11629, 2018), though our HSE06 gives UO₂F₂ a gap of 5.0 eV. If p, d or f levels of Pt and Np form a band edge, spin–orbit coupling mixes them, which can brighten a weak or forbidden transition, though not one that parity forbids, and can shrink the spread between polarisations. r²SCAN misplaces the f levels of Np, so the transitions from or to them are unreliable.", "Spin–orbit coupling, which is left out, narrows the least direct gap by 0.25 eV, and may move the onsets by as much. The absorption at 589 nm could then be much stronger."]}, "run_times": {"this_property": ["HSE06 single point with band energies (18 atoms, 75 k-points, bands at 3 k-points): 1.9 min on 16 vCPUs (Intel Xeon).", "r²SCAN single point with independent-particle optics, 2 runs (18 atoms, 196 k-points): 56 s (1 k-point for the optics, 56 empty bands) and 28 min (88 empty bands, k·p interpolation between the k-points) on 4 vCPUs (Intel Xeon).", "Together these used 2.4 vCPU-hours."]}}